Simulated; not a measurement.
{"formula": "Na3RuCl7", "space_group": "Cm", "property": "orbital make-up of the electronic states", "method": {"name": "r²SCAN+rVV10, with Löwdin's projections of the states", "program": "our DFT code", "known_error": "In our tests on 61 crystals, our DFT code and VASP agreed within 0.05 eV on a centre and 1 point on a share nine times in ten, but another choice of orbitals often changes a share by 10 to 60% of itself, and typically moves a centre by 0.1 eV, or by 0.3 for an early metal's d and 0.7 for a metal's p."}, "notes": ["Our DFT code projects the states on free atoms' orbitals, made orthogonal by Löwdin's method, and our own script averages over energy, so counts and shares are approximate.", "A shell's centre is the mean energy of the middle 80% of its filled states, over all its element's atoms, and its marks are the means around their 10% and 90% points. Its count includes its share of the bonds, so a formally empty shell has one too.", "Energies are from the valence-band top, and states are counted down to −12 eV, or −17 for Cl 3p. A shell may have gaps between its marks, so its centre is a mean and needn't be a level. Weight in a distant band can pull a mark far out, and the centre too.", "The shares of the highest filled and the lowest empty state are means over any states that are degenerate with them. Those within 0.3 eV can differ, since a flatter band nearby can outweigh that state.", "The rest of the states lies in shells that aren't named, such as most elements' outer s, or in no orbital, as between the atoms. Most metals' empty p shells aren't projected on, so their neighbours' counts and shares take in part of that weight.", "The remaining notes are on the crystal's structure and ground state.", "Without a U, the gap in r²SCAN+rVV10 of a compound with moments on an open d shell can be several times too narrow.", "r²SCAN+rVV10 can choose the wrong magnetic order, or give one to a crystal that really has none."], "caution": "The crystal's structure or ground state is in some doubt; see the notes after the results.", "values": {"filled_shells": {"Ru 4d": {"electrons_per_atom": 6.2, "centre_eV": -3.45, "lower_mark_eV": -5.0, "upper_mark_eV": -0.4}, "Cl 3p": {"electrons_per_atom": 5.5, "centre_eV": -2.47, "lower_mark_eV": -4.6, "upper_mark_eV": -1.1}}, "shares_within_0.3_eV_of_the_valence_band_top_percent": {"Ru 4d": 63, "Cl 3p": 35, "the rest": 2}, "shares_within_0.3_eV_of_the_conduction_band_bottom_percent": {"Ru 4d": 69, "Cl 3p": 28, "the rest": 2}, "shares_of_the_highest_filled_state_percent": {"Ru 4d": 59, "Cl 3p": 39, "the rest": 2}, "shares_of_the_lowest_empty_state_percent": {"Ru 4d": 74, "Cl 3p": 24, "the rest": 2}}, "structure": {"cell": {"a": 10.61, "b": 8.439, "c": 6.645, "beta": 94.86}, "sites": [["Na", "2a", 0, 0, 0], ["Na", "4b", 0.1694, 0.2725, 0.4725], ["Ru", "2a", 0.6596, 0, 0.9714], ["Cl", "2a", 0.0705, 0, 0.3891], ["Cl", "2a", 0.5307, 0, 0.2413], ["Cl", "2a", 0.795, 0, 0.7012], ["Cl", "4b", 0.0327, 0.3048, 0.8056], ["Cl", "4b", 0.2873, 0.3036, 0.1239]], "relaxed_in": "r²SCAN+rVV10", "starting_structure": "a calculated one from the Alexandria database"}, "ground_state": {"method": "r²SCAN+rVV10", "program": "our DFT code", "energy_above_hull_meV_per_atom": 81, "magnetic_order": "antiferromagnetic", "kind_of_order_is_decided_in_this_method": false}, "notes_on_the_results": {"notes": ["The remaining notes are on the crystal's structure and ground state.", "The magnetic order is undecided, since the lowest states are too close to rank with confidence.", "The gap depends on the order: in r²SCAN+rVV10 and on the same k-points, another state, with a net moment of 2.0 μB per formula unit, has a gap that is 0.12 eV narrower.", "The ground state leaves out spin–orbit coupling, which is strong on Ru, and can change or remove the moments, and with them the order and any gap."]}, "run_times": {"this_property": ["Our DFT code, r²SCAN+rVV10 single point with density of states (22 atoms, 75 k-points, 405-point k-mesh for the density of states, spin-polarised): 3.7 min on 16 vCPUs (Intel Xeon)."]}}